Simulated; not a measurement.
{"formula": "Y2Ti4Si3N3", "space_group": "C2/c", "property": "relaxed structure and formation energy", "method": {"name": "r²SCAN", "program": "dft", "known_error": "On compounds other than oxides and halides in our tests, it missed measured formation enthalpies by 0.06 eV per atom and volumes by 1.6% on average. Its competing phases and elements may have used any of our builds. Put on one zero, their energies agreed within 0.13 meV per atom in nine of ten, but about one magnetic run in fifty ended in another state."}, "notes": ["A learned potential took the relaxation's first steps, and DFT finished it. No distortion of lower symmetry was looked for, except any that an order of spins or orbitals brings, so the crystal may be unstable against one.", "The hull is built from a list of measured and predicted phases of these elements, in the same method. Most of those were relaxed by a learned potential and then loosely by DFT, which in a few left the potential's cell as it was.", "In our tests the cohesive energies of 22 transition metals missed by 0.4 eV per atom on average, and a compound carries its elements' errors in proportion.", "The states at the Fermi level are averaged over about 0.1 eV.", "A label such as Ti1 counts that element's sites, in the structure's order.", "Our list of phases has no other structure of this formula, so none was compared."], "values": {"formation_energy_eV_per_atom": -1.305, "energy_above_hull_meV_per_atom": 99, "cohesive_energy_eV_per_atom": 5.92, "band_gap_eV": 0.0, "states_at_fermi_level_per_eV_per_atom": 0.45, "unenhanced_sommerfeld_coefficient_mJ_per_K2_per_mol_of_atoms": 1.07, "density_g_per_cm3": 4.95, "volume_Å3_per_atom": 13.86, "magnetic_order": "none", "dimensions_of_bonding": 3, "is_polar": false, "nearest_neighbours_Å": {"Ti–N": 2.08, "Y–N": 2.38, "Si–Si": 2.7}, "neighbours": {"Y": "3 N at 2.38 Å, 8 Ti at 3.09 to 3.18 Å, 6 Si at 3.14 to 3.33 Å and 2 Y at 3.50 and 3.55 Å", "Ti1 and Ti2": "3 N at 2.08 to 2.09 Å, 3 Si at 2.70 to 2.72 Å, 5 Ti at 2.83 to 3.15 Å and 4 Y at 3.09 to 3.18 Å", "Si1 and Si2": "4 Si at 2.70 to 2.71 Å, 4 Ti at 2.70 to 2.72 Å and 4 Y at 3.14 to 3.33 Å", "N1 and N2": "4 Ti at 2.08 to 2.09 Å and 2 Y at 2.38 Å [NTi₄Y₂ octahedron, angles 85 to 98°]"}, "lowest_mixture_of_other_formulas": [{"formula": "TiN", "space_group": "Fm-3m", "share_of_atoms": 0.5, "formation_energy_eV_per_atom": -1.943, "structure_is_from": "the Materials Project"}, {"formula": "YSi", "space_group": "Cmcm", "share_of_atoms": 0.333, "formation_energy_eV_per_atom": -0.9, "structure_is_from": "the Materials Project"}, {"formula": "TiSi", "space_group": "Pnma", "share_of_atoms": 0.167, "formation_energy_eV_per_atom": -0.796, "structure_is_from": "the Materials Project"}], "energy_above_that_mixture_meV_per_atom": 99}, "structure": {"cell": {"a": 9.357, "b": 5.399, "c": 13.549, "beta": 103.62}, "sites": [["Y", "8f", 0.0413, 0.0808, 0.8847], ["Ti", "8f", 0.1115, 0.4098, 0.0819], ["Ti", "8f", 0.2254, 0.4206, 0.4181], ["Si", "4e", 0, 0.4298, 0.25], ["Si", "8f", 0.2443, 0.1593, 0.2509], ["N", "4c", 0.25, 0.25, 0], ["N", "8f", 0.0865, 0.2596, 0.5]], "relaxed_in": "r²SCAN", "before_relaxation": {"source": "a calculated one from the Open Quantum Materials Database", "space_group": "C2/c", "cell": {"a": 9.381, "b": 5.408, "c": 13.58, "beta": 103.69}, "sites": [["Y", "8f", 0.0411, 0.0816, 0.8845], ["Ti", "8f", 0.1119, 0.4099, 0.0822], ["Ti", "8f", 0.2248, 0.42, 0.4178], ["Si", "4e", 0, 0.4284, 0.25], ["Si", "8f", 0.2429, 0.1563, 0.251], ["N", "4c", 0.25, 0.25, 0], ["N", "8f", 0.0862, 0.2583, 0.5]]}}, "notes_on_the_results": {"notes": ["Through its 3 N, Y shares edges with 1 Y and 2 Ti, and corners with 1 Y (Y–N–Y 180°) and 8 Ti. Through its 3 N, each Ti shares edges with 1 Y and 2 Ti, and corners with 4 Y and 5 Ti (Ti–N–Ti 94 to 180°). That count leaves out Si.", "The formation energy is relative to hcp Y (ferromagnetic in r²SCAN, unlike the real metal; the moments lower that metal by about 40 meV per Y atom), ω-Ti (lower in r²SCAN than its usual form), diamond Si and N₂ molecules.", "No lower state came from starting with parallel or opposed spins."]}, "run_times": {"relaxation_and_ground_state": ["The learned potential PET-MAD, first guess at the structure, which DFT may not use (24 atoms): 10 s on 4 vCPUs (Intel Xeon).", "r²SCAN single point, 14 runs: from 9 s (24 atoms, 120 k-points, light settings) to 51 s (48 atoms, 60 k-points, spin-polarised, light settings) on 16 vCPUs (Intel Xeon), summing to 6.7 min.", "r²SCAN relaxation (24 atoms, 120 k-points, 5 steps): 22 s on 16 vCPUs (Intel Xeon).", "r²SCAN single point with band energies (24 atoms, 144 k-points, bands at 215 k-points): 69 s on 16 vCPUs (Intel Xeon).", "Together these used 2.2 vCPU-hours."]}}